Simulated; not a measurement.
{"formula": "K3Y2PuS6", "space_group": "C2/m", "property": "effective masses", "method": {"name": "r²SCAN+rVV10 without spin–orbit coupling or phonons, as the bare bands' conductivity masses, averaged over each edge's carriers at 300 K", "program": "The DFT code and BoltzTraP2 26.3.1"}, "notes": ["A carrier's mass is the harmonic mean over directions.", "The distance to the next band is the least at one k-point, among the states within 0.1 eV of the edge.", "A density-of-states mass is that of one band with both spins which would hold as many carriers.", "The moments are held in their order, which a real crystal may have lost at 300 K. Another order, even of nearly the same energy, can halve or double a heavy mass.", "Values are capped at 50 mₑ. A heavier mass is only rough, and the interpolation's noise can make it far too light.", "In reality an actinide's 5f bands are much changed by spin–orbit coupling and by correlation, which are left out, so the figures for any edge that is made of them are only a rough guide.", "Coordinates of k are in the reciprocal axes of the conventional cell.", "The remaining notes are on the crystal's structure and ground state.", "A partly filled 5f shell has several states in r²SCAN, and a calculation can end in one that is up to 0.1 eV per atom above the lowest, with another gap and another ranking of the magnetic orders.", "r²SCAN puts the filled 5f levels of plutonium too high and the empty ones too low, so the real gap may be much wider than r²SCAN's.", "With spin–orbit coupling a gap in r²SCAN+rVV10 is usually too narrow, so it needn't be nearer the real one than the gap without.", "r²SCAN+rVV10 can choose the wrong magnetic order, or give one to a crystal that really has none."], "caution": "Some of these results are doubtful; see the notes after them.", "structure": {"cell": {"a": 7.053, "b": 12.169, "c": 7.624, "beta": 107.96}, "sites": [["K", "2a", 0, 0, 0], ["K", "4g", 0, 0.3338, 0], ["Y", "4h", 0, 0.1666, 0.5], ["Pu", "2d", 0, 0.5, 0.5], ["S", "4i", 0.2295, 0, 0.7052], ["S", "8j", 0.2378, 0.331, 0.7049]], "relaxed_in": "r²SCAN+rVV10", "starting_structure": "a calculated one from the Alexandria database"}, "values": {"electron_mass_mₑ": 15, "electron_masses_by_direction_mₑ": {"along b": 6.1, "at 12° from a": 31, "at 12° from the normal to the ab plane": "over 50"}, "electron_density_of_states_mass_mₑ": 13, "effective_density_of_conduction_states_at_300_K_per_cm3": 1.2e+21, "conduction_bottom_at": "near k = (0.31, 0.53, −0.23)", "distance_to_the_next_conduction_band_of_its_spin_eV": 0.03, "distance_to_the_conduction_bottom_of_the_other_spin_eV": 0.47, "hole_mass_mₑ": "over 50", "hole_masses_by_direction_mₑ": {"at 20° from a": "over 50", "at 20° from the normal to the ab plane": "over 50", "along b": "over 50"}, "hole_density_of_states_mass_mₑ": 17, "effective_density_of_valence_states_at_300_K_per_cm3": 1.7e+21, "valence_top_at": "zone-boundary point k = (0, 1, 0)", "distance_to_the_next_valence_band_of_its_spin_eV": 0.1, "distance_to_the_valence_top_of_the_other_spin_eV": 1.49}, "ground_state": {"method": "r²SCAN+rVV10", "program": "dft", "energy_above_hull_meV_per_atom": 1, "magnetic_order": "ferromagnetic", "kind_of_order_is_decided_in_this_method": false}, "notes_on_the_results": {"notes": ["The conduction band comes within 0.02 eV of its bottom at a point near k = (0, 0.67, 0) too.", "Electrons, whose edge lies at a point near k = (0.31, 0.53, −0.23): 6.08 mₑ along b, 30.9 at 12° from a and 140 at 12° from the normal to the ab plane, with a harmonic mean of 14.7. Their band comes within 0.02 eV of that edge at a point near k = (0, 0.67, 0), where the gap counts as direct. Their density-of-states mass, that of one band with both spins which would hold as many carriers as all their valleys do, is 13.1 mₑ. At the edge's own wavevector, the next band of its spin lies 0.14 eV higher. Among the states within 0.1 eV of the edge, that vertical distance falls to about 0.03 eV. The other spin's edge lies about 0.47 eV higher.", "The valence band comes within 0.02 eV of its top at a point near k = (0, 0.67, 0) too.", "Holes, whose edge lies at the zone-boundary point k = (0, 1, 0): 71 mₑ at 20° from a, 140 at 20° from the normal to the ab plane and 240 along b, with a harmonic mean of 120. Their band comes within 0.02 eV of that edge at a point near k = (0, 0.67, 0), where the gap counts as direct. Their density-of-states mass, that of one band with both spins which would hold as many carriers as all their valleys do, is 16.8 mₑ. At the edge's own wavevector, the next band of its spin lies 0.19 eV lower. Among the states within 0.1 eV of the edge, that vertical distance falls to about 0.10 eV. The other spin's edge lies about 1.49 eV lower.", "HSE06 puts the conduction bottom at zone-boundary point k = (0, 1, 0), so the electrons' masses may differ from these.", "HSE06 puts the valence top at Γ, so the holes' masses may differ from these.", "The gap of these bands, 0.98 eV, is well under HSE06's, 2.48, so their edges may be other states than the real ones, or have other shapes.", "The remaining notes are on the crystal's structure and ground state.", "The ground state's moments on plutonium are the spins alone, without the orbital moments that spin–orbit coupling brings. The real moments on plutonium, and their order, may be quite different, or they may vanish.", "The magnetic order is undecided, since the lowest states are too close to rank with confidence. The spins lie 7.0 Å or more apart and hardly couple, so they would be paramagnetic at all but the lowest temperatures."], "on_the_method": {"known_error": "We have no test on magnets or on bands as narrow as its electrons' and holes', whose masses depend strongly on the functional, and whose real carriers often hop as small polarons."}}, "run_times": {"this_property": ["r²SCAN+rVV10 single point with band energies, 6 runs (12 atoms, 180 k-points, spin-polarised): from 67 s (bands at 272 k-points) to 1.9 min (bands at 320 k-points) on 16 vCPUs, summing to 9.0 min.", "BoltzTraP2, band interpolation and Boltzmann transport (12 atoms, 7 bands, 415 irreducible k-points): 6 s on 4 vCPUs (AMD EPYC).", "Together these used 2.4 vCPU-hours."]}}